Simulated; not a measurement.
{"step": "AlH(CH3)2* → Al(CH3)2* + H*", "face": "θ-CuAl₂(001)", "about": "Part of a network of reactions for the thermal atomic layer deposition of CuAl2 on itself. The slab was cut from the crystal at rev-vdW-DF2's lattice (a = 6.044, c = 4.870 Å), and is 7.1 Å thick, with its lowest 55% of atoms held and Al outermost. In rev-vdW-DF2 it had the lowest surface energy of 29 endings of 9 low-index faces that aren't polar, each in its smallest cell, at chemical potentials midway between those of the film's equilibria with its two neighbouring solids. In rev-vdW-DF2's tests of this slab with Cl, CO and an adatom, a finer k-mesh than the energies' moved an energy of adsorption by up to 0.07 eV (5.8%), a wider cell (where the site was the same) by 0.02 eV (1.8%), and more held layers by 0.10 eV (8.0%), where the percentages are of those energies' mean size. The film is taken to be this form of the crystal, though it may grow in another, or be amorphous.", "method": "Plane-wave PAW DFT in our DFT code. rev-vdW-DF2 made the structures and vibrations, from starts that learned potentials proposed, and r²SCAN+rVV10, optB88-vdW and RPBE are single points on those structures. optB88-vdW is close kin to rev-vdW-DF2, so their agreement shows little, and RPBE has no dispersion, so it binds large fragments too weakly. A star marks what is adsorbed. Each fragment is alone in its cell on a clean face, where a film that grows is crowded and rough. Energies are electronic, with no zero-point energy unless they say so. The slab is Al64Cu24, with its lowest 48 atoms held, in a cell of 1.46 nm² by 25 Å, with a dipole correction. Its k-mesh is 3×3 for structures and 3×3 for energies, which are extrapolated from a Gaussian smearing of 0.2 eV. Each energy had a search for lower electronic states. rev-vdW-DF2's also tested for a magnet, and the other methods have spin only where it found one. Wavenumbers are with the slab held still, so by the reduced mass the stretch of a bond to one of its atoms is too low, by up to about half where that atom is much the lighter. Reactants and products are each at their lowest found, and apart, from runs that aren't among those timed here. For a metal complex that any cycle doses, a whole silane, H2, O2, O3 and N2O, that is only among the forms in which it lands from the gas. Free molecules and solids were relaxed in rev-vdW-DF2 too, in cells and meshes of their own, and each method has one cutoff for them and the slab. Atoms count as bonded within 1.22 times the sum of their covalent radii plus 0.1 Å, and hollows of different stacking aren't told apart.", "search": "The learned potential PET-MAD began 18 scans and 40 guesses with the bonds half made, and refined the lowest, which it also tried at 24 other places. Another learned potential climbed from 32 copies of the lowest tops. DFT tried 4 of the lowest paths, and a lower one may exist. Moves between sites and conformers are taken to be faster than the step. One calculator jumped between all these structures, which is the likely cause of any warning on its trajectory's energy.", "known_errors": ["Against 15 barriers of small molecules on Ru, Rh, Ir and NiAl, derived from measurements (three are those of functionals that match molecular beams, one of them RPBE), the mean absolute error was 0.41 eV (46% of the mean size) in rev-vdW-DF2, 0.50 (55%) in r²SCAN+rVV10, 0.35 (39%) in optB88-vdW and 0.16 (18%) in RPBE. On average rev-vdW-DF2 put the 7 from the gas 0.56 eV (77%) too low, the 5 splittings on the surface 0.29 eV (31%) too low and the 3 recombinations 0.28 eV (22%) too high. In rev-vdW-DF2, 29 differences between them of over 0.2 eV (0.87 on average) were 58% off, and 86% had the right sign. So rev-vdW-DF2 missed our pass mark (0.2 eV and 25%, with differences under 50% off and 85% right in sign). RPBE met it. Trends between faces are barely tested. No measured case had a halogen, a precursor or a large ligand, or was on Mo or a silicide.", "In all 26 whole reactions that were checked against tabulated enthalpies (of metal halides, carbonyls and RuO₄), all four methods put the way from the gaseous precursor to the film too far uphill, by a mean 1.6 to 1.9 eV a molecule (47% to 57% of the mean size). Their spread doesn't show this error, and how it's shared among the steps is unknown.", "A random 162 steps were searched again on PET-MAD alone, about three times as hard and from another seed. In rev-vdW-DF2 its top was over 0.1 eV lower (about 14% of a typical barrier) in 24, and that much higher in 11. Only 10 of the lower ones were converged saddles that lead to the products, and those were at most 0.5 eV lower.", "As a test of the program alone, VASP made r²SCAN+rVV10 single points on the same structures for 1099 steps of smaller fragments without spin. Its barriers differed from our DFT code's by a mean 0.004 eV (0.6% of their mean size), and by at most 0.03."], "outcome": "The top is a saddle that was converged on DFT's forces, with a negative curvature along its mode. DFT relaxations from its two sides gave the structures before and after it. Those could stop at 0.05 eV/Å, so either may be a shelf and no true minimum.", "top_above_the_reactants_eV": {"rev-vdW-DF2": 0.45, "r²SCAN+rVV10": 0.61, "optB88-vdW": 0.43, "RPBE": 0.4, "range": "0.21 eV, 44% of their mean size (0.18 eV without RPBE)"}, "top_above_the_free_molecule_eV": {"rev-vdW-DF2": -1.08, "r²SCAN+rVV10": -1.1, "optB88-vdW": -1.13, "RPBE": -0.57, "range": "0.56 eV, 58% of their mean size (0.05 eV without RPBE)", "signs": "agree"}, "reaction_energy_eV": {"rev-vdW-DF2": 0.43, "r²SCAN+rVV10": 0.43, "optB88-vdW": 0.48, "RPBE": 0.51, "range": "0.08 eV, 17% of their mean size (0.05 eV without RPBE)", "signs": "agree"}, "rates": {"about": "By transition-state theory, at kT/h over the highest in free energy of the top and the two sides, with no tunnelling, diffusion or count of equivalent paths. Where two fragments meet, a constant is per site, and is to be multiplied by both coverages. The adsorbate's atoms vibrate harmonically on a rigid slab, with imaginary modes and those under 50 cm⁻¹ raised to that, which understates the entropy of what is loosely bound.", "°C": [200, 300, 400], "forward": {"rev-vdW-DF2_zero_point_change_to_the_top_eV": -0.06, "rev-vdW-DF2_prefactor_over_the_top_at_300_°C_per_s": "1.1e+13", "log10_rate_constant_per_s": {"rev-vdW-DF2": [8.0, 8.8, 9.4], "r²SCAN+rVV10": [7.0, 8.1, 8.9], "optB88-vdW": [7.5, 8.4, 9.1], "RPBE": [7.1, 8.1, 8.8], "range": [1.0, 0.7, 0.6], "range_without_RPBE": [1.0, 0.7, 0.5]}}, "backward": {"rev-vdW-DF2_zero_point_change_to_the_top_eV": -0.03, "rev-vdW-DF2_prefactor_over_the_top_at_300_°C_per_s": "6.4e+13", "log10_rate_constant_per_s": {"rev-vdW-DF2": [13.0, 13.1, 13.1], "r²SCAN+rVV10": [12.1, 12.4, 12.7], "optB88-vdW": [13.0, 13.1, 13.1], "RPBE": [13.0, 13.1, 13.1], "range": [0.9, 0.7, 0.4], "range_without_RPBE": [0.9, 0.7, 0.4]}}, "from_the_gas": {"about": "Of an ideal gas that is trapped at every collision, and then either leaves or takes this step, on 15 sites a nm².", "collisions_per_site_and_s_at_10_Pa": [11000.0, 9600.0, 8900.0], "log10_chance_per_collision": {"rev-vdW-DF2": [0.0, 0.0, 0.0], "r²SCAN+rVV10": [0.0, 0.0, 0.0], "optB88-vdW": [0.0, 0.0, 0.0], "RPBE": [-0.5, -1.1, -1.4], "range": [0.5, 1.1, 1.4], "range_without_RPBE": [0.0, 0.0, 0.0]}}}, "in_rev-vdW-DF2": {"apart": {"AlH(CH3)2*": "Al to 3 Al; H to 1 Al", "Al(CH3)2*": "Al to 4 Al and 1 Cu; C to 1 Al", "H*": "H to 1 Al"}, "along_the_path": {"before": {"eV_against_the_top_on_the_structures_mesh": -0.47, "parting_Al1–H10_Å": 1.74, "bonded": "Al to 3 Al; H to 1 Al"}, "top": {"eV_against_the_top_on_the_structures_mesh": 0.0, "parting_Al1–H10_Å": 2.59, "bonded": "Al to 3 Al; H to 1 Al"}, "after": {"eV_against_the_top_on_the_structures_mesh": -0.02, "parting_Al1–H10_Å": 3.13, "bonded": "Al to 3 Al; H to 1 Al"}}, "at_the_top": {"bonds_to_the_slab_Å": {"Al1–Al(s)": [2.8, 2.8, 2.83], "H10–Al(s)": [1.64]}, "own_bonds_Å": {"Al1–C2": 1.99, "Al1–C6": 1.99}, "bader_charge_e": -0.61, "bader_charges_e": {"Al1": 1.55, "C2": -0.71, "C6": -0.71}, "work_function_eV": {"clean": 4.06, "with_it": 4.22}, "largest_move_of_a_slab_atom_Å": 0.52, "wavenumbers_cm-1": "84i 54 57 68 85 89 99 122 199 386 474 534 571 596 621 642 708 1154 1161 1382 1389 1392 1400 1600 2915 2916 2987 2990 2998 3005", "structure_Å": "Al1 0.00 0.00 2.31; C2 -1.04 1.37 3.29; H3 -1.72 0.85 3.99; H4 -1.66 2.05 2.68; H5 -0.35 1.99 3.89; C6 1.33 -1.09 3.30; H7 0.86 -1.41 4.24; H8 1.68 -1.99 2.77; H9 2.21 -0.48 3.55; H10 1.80 1.81 1.92; Al(s) 1.32 -0.61 -0.09; Al(s) -1.48 -1.47 0.39; Al(s) -0.61 1.32 -0.09; Al(s) 2.25 2.26 0.40"}}, "notes": ["In optB88-vdW, RPBE the top lies below the reactants or the products, so the barrier is only the rise to the higher of those."], "run_times": ["a search for a fragment's poses with the learned potential PET-MAD (98 atoms): 1,267 s on 16 vCPUs (AMD EPYC).", "a search for a step's saddles with the learned potential PET-MAD (98 atoms): 996 s on 16 vCPUs (AMD EPYC).", "rev-vdW-DF2 search for a saddle and its ends in our DFT code, with the learned potential PET-MAD choosing the steps, 2 runs (98 atoms): 722 to 1,358 s each on 16 vCPUs (AMD EPYC).", "rev-vdW-DF2 relaxation of a slab in our DFT code (88 atoms): 45 s on 16 vCPUs (AMD EPYC).", "rev-vdW-DF2 single point on a slab in our DFT code, with a search for lower electronic states, 3 runs (88 to 98 atoms): 29 to 302 s each on 16 vCPUs (AMD EPYC).", "r²SCAN+rVV10 single point on a slab in our DFT code, with a search for lower electronic states, 2 runs (88 to 98 atoms): 112 to 303 s each on 16 vCPUs (AMD EPYC).", "optB88-vdW single point on a slab in our DFT code, with a search for lower electronic states, 2 runs (88 to 98 atoms): 32 to 90 s each on 16 vCPUs (AMD EPYC).", "RPBE single point on a slab in our DFT code, with a search for lower electronic states, 2 runs (88 to 98 atoms): 34 to 63 s each on 16 vCPUs (AMD EPYC).", "searches for saddles and their ends with a learned potential, and not DFT (98 atoms): 8 s on one shared H100.", "rev-vdW-DF2 force constants of an adsorbate by finite differences in our DFT code, 2 runs (98 atoms): 911 to 965 s each on 16 vCPUs (AMD EPYC)."]}